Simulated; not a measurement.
{"formula": "Hg2SO4", "space_group": "P2/c", "property": "spin–orbit splittings at the band edges", "method": {"name": "r²SCAN with spin–orbit coupling", "program": "dft", "known_error": "In our tests on 11 semiconductors with no atom heavier than tellurium, r²SCAN's split-off energies were typically 5% under the measured ones (in Carrier and Wei, arXiv:cond-mat/0403409), while its gaps are usually too narrow, and its spin splittings have had only one test against measurement (Sakano et al., arXiv:1205.3005)."}, "notes": ["The bands, and so the gap, were made self-consistent with spin–orbit coupling, with no atom moved.", "The crystal has an inversion, which with time reversal keeps every level twofold, so no band's spins are split.", "Coordinates of k are in the reciprocal axes of the conventional cell.", "The remaining notes are on the crystal's structure and ground state.", "The gap in r²SCAN+rVV10 is typically 20 to 30% too narrow, by our tests."], "structure": {"cell": {"a": 6.309, "b": 4.366, "c": 8.332, "beta": 92.38}, "sites": [["Hg", "4g", 0.3089, 0.061, 0.0267], ["S", "2e", 0, 0.4402, 0.25], ["O", "4g", 0.0025, 0.2343, 0.1043], ["O", "4g", 0.1961, 0.3811, 0.7595]], "relaxed_in": "r²SCAN+rVV10", "starting_structure": "a measured one from the Crystallography Open Database"}, "values": {"r²SCAN_gap_without_the_coupling_eV": 2.4, "r²SCAN_gap_with_the_coupling_eV": 2.42, "valence_top_at": "zone-boundary point k = (0.5, 0.5, 0)", "conduction_bottom_at": "zone-boundary point k = (0.5, 0, 0)", "valence_spin_splitting_meV": 0, "valence_spin_splitting_coefficient_α_eV_Å": 0, "conduction_spin_splitting_meV": 0, "conduction_spin_splitting_coefficient_α_eV_Å": 0}, "ground_state": {"method": "r²SCAN+rVV10", "program": "dft", "energy_above_hull_meV_per_atom": 0, "magnetic_order": "none"}, "notes_on_the_results": {"notes": ["Without the coupling, neither edge is a threefold level that lies clear of the other bands, so no split-off energy is given."]}, "run_times": {"this_property": ["r²SCAN single point, 2 runs (14 atoms): 8 s (48 k-points) and 19 s (180 k-points) on 4 vCPUs (AMD EPYC).", "r²SCAN single point with band energies (14 atoms, 48 k-points, bands at 96 k-points): 8 s on 16 vCPUs (AMD EPYC).", "r²SCAN single point with band energies, 2 runs (14 atoms, 48 k-points): 11 s (bands at 26 k-points) and 12 s (bands at 24 k-points) on 4 vCPUs (AMD EPYC).", "r²SCAN+SOC single point with band energies (14 atoms, 48 k-points, with a search for the band edges over many further k-points): 10 s on 16 vCPUs (AMD EPYC).", "Together these used 8.1 vCPU-minutes."]}}